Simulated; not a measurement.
{"formula": "Tl4OIF", "space_group": "P2_1/m", "property": "electric field gradients and quadrupole couplings", "method": {"name": "r²SCAN+rVV10", "program": "dft", "known_error": "In our tests on 74 crystals, 83 quadrupole couplings of various elements lay typically 10% from the measured ones, and within 25% four times in five, though small ones can be far off."}, "notes": ["The gradients are for atoms at rest. Vzz is the tensor's principal value of largest size. A coupling is the size of eQVzz/h, for the isotope's tabulated quadrupole moment Q (Stone, IAEA, INDC(NDS)-0833, 2021). A site's number counts its element's sites in the structure's order.", "Spin–orbit coupling is left out, which can move the gradients at and beside Tl and I. In our tests it moved some heavy elements' by next to nothing, and Bi's in Bi₂Se₃ by over half.", "We haven't compared a gradient at Tl1, Tl2 and Tl3 with measurement, so the known error doesn't cover it.", "The remaining notes are on the crystal's structure and ground state.", "The gap in r²SCAN+rVV10 is typically 20 to 30% too narrow, by our tests.", "With spin–orbit coupling a gap in r²SCAN+rVV10 is usually too narrow, so it needn't be nearer the real one than the gap without."], "caution": "The crystal's structure or ground state is in some doubt; see the notes after the results.", "values": {"sites": {"Tl1": {"Vzz_1e21_V_per_m2": -47.6, "asymmetry": 0.54}, "Tl2": {"Vzz_1e21_V_per_m2": -30.7, "asymmetry": 0.25}, "Tl3": {"Vzz_1e21_V_per_m2": -40.8, "asymmetry": 0.19}, "O": {"Vzz_1e21_V_per_m2": -1.67, "asymmetry": 0.22, "isotope": "17O", "quadrupole_coupling_size_MHz": 1.03, "highest_NQR_line_MHz": 0.307}, "I": {"Vzz_1e21_V_per_m2": -9.12, "asymmetry": 0.21, "Vzz_axis": "at 80° to its shortest bond (to Tl)", "isotope": "127I", "quadrupole_coupling_size_MHz": 152, "highest_NQR_line_MHz": 45.1}, "F": {"Vzz_1e21_V_per_m2": 2.45, "asymmetry": 0.49}}}, "structure": {"cell": {"a": 6.527, "b": 7.089, "c": 9.096, "beta": 105.01}, "sites": [["Tl", "2e", 0.0376, 0.25, 0.4534], ["Tl", "2e", 0.1689, 0.25, 0.8795], ["Tl", "4f", 0.4298, 0.5038, 0.2932], ["O", "2e", 0.3235, 0.25, 0.6624], ["I", "2e", 0.7161, 0.25, 0.0459], ["F", "2e", 0.8177, 0.25, 0.6383]], "relaxed_in": "r²SCAN+rVV10", "starting_structure": "a calculated one from the Alexandria database"}, "ground_state": {"method": "r²SCAN+rVV10", "program": "dft", "energy_above_hull_meV_per_atom": 70, "magnetic_order": "none"}, "notes_on_the_results": {"notes": ["By Löwdin's projections, I's p orbital along the axis of Vzz holds 1.77 electrons, and the two across it 1.71 each on average. These counts move charge from anions to cations, so they compare only between sites with like neighbours, and to about 0.03 electron. In our tests an imbalance of under 0.2 electron followed the gradient poorly.", "The remaining notes are on the crystal's structure and ground state.", "The crystal's strongest bonds, judged by their lengths, formed layers before its relaxation, and now form a three-dimensional network."]}, "run_times": {"this_property": ["r²SCAN+rVV10 single point with electric field gradients (14 atoms, 90 k-points): 17 s on 16 vCPUs (Intel Xeon).", "r²SCAN+rVV10 single point (14 atoms, 90 k-points): 12 s on 16 vCPUs (AMD EPYC).", "Together these used 7.7 vCPU-minutes."]}}